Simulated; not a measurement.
{"formula": "VFe14Co", "space_group": "Cmmm", "property": "plasma frequency and Fermi velocity", "method": {"name": "r²SCAN", "program": "The DFT code and BoltzTraP2 26.3.1", "known_error": "In our tests on 28 metals, its plasma frequencies missed the measured ones by 13% in the median and were mostly too high, most of all in the magnets Fe and FeSn, at 1.7 and 2.6 times the measured."}, "notes": ["BoltzTraP2 interpolated the bands from 3543 irreducible k-points. The sums over the Fermi surface are at 300 K, without spin–orbit coupling. The plasma frequency is Drude's, unscreened. All electrons are taken to have one mean free path λ, which isn't calculated. Correlations that make electrons heavier are left out.", "These are the figures of the magnetic order that is given, and can change much with that order.", "The remaining notes are on the crystal's structure and ground state.", "r²SCAN puts the magnetic metals Cr, Fe and Co too low in energy beside many of their compounds, so one that has been made can seem unstable, most of all where that element is among its competing phases.", "r²SCAN can give a metal moments that are too large, or that the real one lacks, and can choose the wrong order."], "values": {"plasma_frequency_eV": 4.75, "rms_fermi_velocity_1e5_m_per_s": 4.24, "resistivity_times_mean_free_path_1e-16_ohm_m2": 11.1, "lowest_plasma_frequency_eV": 4.65, "highest_plasma_frequency_eV": 4.89, "resistivity_times_mean_free_path_along_best_axis_1e-16_ohm_m2": 10.2, "resistivity_times_mean_free_path_along_worst_axis_1e-16_ohm_m2": 11.9, "spin_polarisation_of_current_percent": 33}, "structure": {"cell": {"a": 5.719, "b": 8.1, "c": 8.073}, "sites": [["V", "2a", 0, 0, 0], ["Fe", "2c", 0.5, 0, 0.5], ["Fe", "2d", 0, 0, 0.5], ["Fe", "4e", 0.25, 0.25, 0], ["Fe", "4f", 0.25, 0.25, 0.5], ["Fe", "8n", 0, 0.2497, 0.2515], ["Fe", "8o", 0.2534, 0, 0.2498], ["Co", "2b", 0.5, 0, 0]], "relaxed_in": "r²SCAN", "starting_structure": "a calculated one from the Alexandria database"}, "ground_state": {"method": "r²SCAN", "program": "dft", "energy_above_hull_meV_per_atom": 10, "magnetic_order": "ferrimagnetic"}, "notes_on_the_results": {"notes": ["The plasma frequency is 4.89 eV along b, 4.71 along a and 4.65 along c, with a root mean square of 4.75.", "The resistivity times λ is 10.2 × 10⁻¹⁶ Ω m² along a, 11.4 along b and 11.9 along c, with a harmonic mean of 11.1.", "The mean plasma frequency is 3.88 eV for the majority spin and 2.74 eV for the minority spin, which add in squares. In these sums the two spins have 0.15 and 0.41 states per eV and atom, with root-mean-square velocities of 6.64 and 2.86 × 10⁵ m/s. With one relaxation time, the current's spin polarisation is 33%, in favour of the majority spin."]}, "run_times": {"this_property": ["r²SCAN single point with band energies, 32 runs (16 atoms, 1,152 k-points, spin-polarised): from 50 s to 4.2 min (both of those: bands at 253 k-points) on 16 vCPUs, summing to 51 min.", "BoltzTraP2, band interpolation and Boltzmann transport, 4 runs (16 atoms, 28 bands): from 11 s (78 irreducible k-points) to 33 s (1,281 irreducible k-points) on 4 vCPUs (AMD EPYC), summing to 81 s.", "BoltzTraP2, band interpolation and Boltzmann transport (16 atoms, 28 bands, 3,543 irreducible k-points): 85 s on 32 vCPUs (AMD EPYC).", "Together these used 15 vCPU-hours."]}}